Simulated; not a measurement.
{"formula": "La3Zn2In2", "space_group": "C2/m", "property": "relaxed structure and formation energy", "method": {"name": "r²SCAN", "program": "dft", "known_error": "On alloys and other crystals with few anions or none in our tests, it missed measured formation enthalpies by 0.05 eV per atom and volumes by 1.5% on average. Its competing phases and elements may have used any of our builds. Put on one zero, their energies agreed within 0.13 meV per atom in nine of ten, but about one magnetic run in fifty ended in another state."}, "notes": ["DFT took every step of the relaxation. No distortion of lower symmetry was looked for, except any that an order of spins or orbitals brings, so the crystal may be unstable against one.", "The hull is built from a list of measured and predicted phases of these elements, in the same method. Most of those were relaxed by a learned potential and then loosely by DFT, which in a few left the potential's cell as it was.", "The states at the Fermi level are averaged over about 0.1 eV.", "A label such as La1 counts that element's sites, in the structure's order.", "The formation energy is relative to double hcp La, hcp Zn and tetragonal In.", "Our list of phases has no other structure of this formula, so none was compared."], "caution": "Some of these results are doubtful; see the notes after them.", "values": {"formation_energy_eV_per_atom": -0.488, "energy_above_hull_meV_per_atom": 61, "cohesive_energy_eV_per_atom": 3.28, "band_gap_eV": 0.0, "states_at_fermi_level_per_eV_per_atom": 0.87, "unenhanced_sommerfeld_coefficient_mJ_per_K2_per_mol_of_atoms": 2.05, "density_g_per_cm3": 6.47, "volume_Å3_per_atom": 28.5, "magnetic_order": "ferromagnetic", "kind_of_order_is_decided_in_this_method": false, "net_moment_μB_per_formula_unit": 1.04, "dimensions_of_bonding": 3, "is_polar": false, "nearest_neighbours_Å": {"Zn–Zn": 2.51, "Zn–In": 2.81, "La–Zn": 3.18}, "neighbours": {"La1": "6 Zn (4 at 3.26 and 2 at 3.74 Å), 4 In at 3.47 Å and 2 La at 4.03 Å", "La2": "3 Zn (1 at 3.18 and 2 at 3.24 Å), 5 In (2 at 3.38, 1 at 3.40 and 2 at 3.48 Å) and 4 La (2 at 4.00 and 2 at 4.03 Å)", "Zn": "2 Zn at 2.51 Å (107° apart), 1 In at 2.81 Å and 6 La (5 at 3.18 to 3.26 and 1 at 3.74 Å)", "In": "1 Zn at 2.81 Å, 1 In at 3.14 Å and 7 La at 3.38 to 3.48 Å"}, "lowest_mixture_of_other_formulas": [{"formula": "LaIn", "space_group": "I4/mmm", "share_of_atoms": 0.571, "formation_energy_eV_per_atom": -0.66, "structure_is_from": "our own calculations"}, {"formula": "LaZn2", "space_group": "Imma", "share_of_atoms": 0.429, "formation_energy_eV_per_atom": -0.4, "structure_is_from": "the Materials Project"}], "energy_above_that_mixture_meV_per_atom": 61, "lower_form_from_a_second_start": {"space_group": "C2/m", "cell": {"a": 11.534, "b": 4.753, "c": 7.514, "beta": 106.31}, "sites": [["La", "2a", 0, 0, 0], ["La", "4i", 0.1736, 0, 0.6232], ["Zn", "4i", 0.3001, 0, 0.059], ["In", "4i", 0.4728, 0, 0.6836]]}}, "structure": {"cell": {"a": 12.472, "b": 4.027, "c": 8.677, "beta": 113.71}, "sites": [["La", "2a", 0, 0, 0], ["La", "4i", 0.1979, 0, 0.6572], ["Zn", "4i", 0.3138, 0, 0.0579], ["In", "4i", 0.4713, 0, 0.6601]], "relaxed_in": "r²SCAN", "before_relaxation": {"source": "a calculated one from the Alexandria database", "space_group": "C2/m", "cell": {"a": 12.626, "b": 3.935, "c": 8.744, "beta": 113.56}, "sites": [["La", "2a", 0, 0, 0], ["La", "4i", 0.2003, 0, 0.6592], ["Zn", "4i", 0.3183, 0, 0.0595], ["In", "4i", 0.4691, 0, 0.6576]]}}, "notes_on_the_results": {"notes": ["A second start reached a lower form with another magnetic state, so the kind of order isn't decided.", "Started from a learned potential's guess instead, DFT relaxes the crystal into another form, with space group C2/m and 28.24 Å³ per atom, which is 9 meV per atom lower, and which the energy above the hull doesn't count. That form has no moments.", "Neighbours in that form: La1 has 4 In at 3.31 Å, 6 Zn (2 at 3.36 and 4 at 3.43 Å) and 2 La at 3.90 Å. La2 has 3 Zn (1 at 3.19 and 2 at 3.32 Å), 5 In (1 at 3.35, 2 at 3.41 and 2 at 3.44 Å) and 4 La (2 at 3.74, 1 at 3.90 and 1 at 3.91 Å). Zn has 2 Zn at 2.68 Å, 1 In at 2.79 Å and 6 La at 3.19 to 3.43 Å. In has 1 Zn at 2.79 Å, 1 In at 3.00 Å and 7 La at 3.31 to 3.44 Å.", "The other values and the later notes are of the crystal, and not of that form.", "The magnetic order is undecided, since a rougher run with opposed spins, which are slight within the atomic spheres, ended near or below parallel spins and wasn't followed up. DFT often gives a metal weak moments that the real one lacks, so this one's may not be real."]}, "run_times": {"relaxation_and_ground_state": ["The learned potential PET-MAD, first guess at the structure, which DFT may not use (7 atoms): 15 s on 4 vCPUs (AMD EPYC).", "r²SCAN single point, 5 runs (7 atoms): from 11 s (240 k-points, light settings) to 20 s (54 k-points, spin-polarised) on 4 vCPUs (AMD EPYC), summing to 70 s.", "r²SCAN single point, 19 runs: from 6 s (7 atoms, 240 k-points, spin-polarised, light settings) to 32 s (14 atoms, 120 k-points, spin-polarised, light settings) on 16 vCPUs (AMD EPYC), summing to 5.8 min.", "r²SCAN relaxation, 5 runs (7 atoms): from 14 s (108 k-points, spin-polarised, 4 steps) to 66 s (192 k-points, spin-polarised, 10 steps) on 16 vCPUs (AMD EPYC), summing to 2.9 min.", "r²SCAN single point with band energies (7 atoms, 480 k-points, bands at 320 k-points, spin-polarised): 40 s on 16 vCPUs (AMD EPYC).", "Together these used 2.6 vCPU-hours."]}}